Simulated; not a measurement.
{"fragment": "Ni(CH3C(O)CHC(CH2)O)", "formula": "NiC5H6O2", "face": "NiAl(100)", "about": "Part of a network of reactions for the thermal atomic layer deposition of NiAl on itself. The slab was cut from the crystal at rev-vdW-DF2's lattice (a = 2.881 Å), and is 8.6 Å thick, with its lowest 57% of atoms held and Al outermost. In rev-vdW-DF2 its surface energy is 26% above that of the lowest face that was tried, (110), at chemical potentials midway between those of the film's equilibria with its two neighbouring solids. In rev-vdW-DF2's tests of this slab with Cl, CO and an adatom, a finer k-mesh than the energies' moved an energy of adsorption by up to 0.02 eV (1.4%), a wider cell (where the site was the same) by 0.007 eV (0.4%), and more held layers by 0.03 eV (1.9%), where the percentages are of those energies' mean size.", "method": "Plane-wave PAW DFT. rev-vdW-DF2 made the structures and vibrations, from starts that learned potentials proposed, and r²SCAN+rVV10, optB88-vdW and RPBE are single points on those structures. optB88-vdW is close kin to rev-vdW-DF2, so their agreement shows little, and RPBE has no dispersion, so it binds large fragments too weakly. A star marks what is adsorbed. Each fragment is alone in its cell on a clean face, where a film that grows is crowded and rough. Energies are electronic, with no zero-point energy unless they say so. The slab is Al48Ni36, with its lowest 48 atoms held, in a cell of 1.00 nm² by 25 Å, with a dipole correction. Its k-mesh is 2×2 shifted for structures and 3×3 shifted for energies, which are extrapolated from a Gaussian smearing of 0.2 eV. Each energy had a search for lower electronic states. rev-vdW-DF2's also tested for a magnet, and the other methods have spin only where it found one. Free molecules and solids were relaxed in rev-vdW-DF2 too, in cells and meshes of their own, and each method has one cutoff for them and the slab. Atoms count as bonded within 1.22 times the sum of their covalent radii plus 0.1 Å, and hollows of different stacking aren't told apart. Wavenumbers are with the slab held still, so by the reduced mass the stretch of a bond to one of its atoms is too low, by up to about half where that atom is much the lighter.", "search": "The learned potential PET-MAD relaxed 112 starts, which were made by docking it at random sites. It then tried 96 changes to the lowest. Another learned potential relaxed 144 more starts. DFT relaxed 5 of the proposed structures.", "known_errors": ["Against 9 binding energies of H, O and small molecules on Ru, Rh and Ir, derived from measurements, the mean absolute error was 0.33 eV (29% of the mean size) in rev-vdW-DF2, 0.49 (43%) in r²SCAN+rVV10, 0.33 (29%) in optB88-vdW and 0.29 (25%) in RPBE. In rev-vdW-DF2, all of them were too strong. RPBE's error is mostly that of NH₃ and two alkanes, which it binds too weakly or not at all. In rev-vdW-DF2, 7 differences between them of over 0.2 eV (0.61 on average) were 25% off, and 100% had the right sign. So rev-vdW-DF2 missed our pass mark (0.2 eV and 25%, with differences under 50% off and 85% right in sign). Trends between faces are barely tested. No measured case had a halogen, a precursor or a large ligand, or was on Mo or a compound.", "In all 26 whole reactions that were checked against tabulated enthalpies (of metal halides, carbonyls and RuO₄), all four methods put the way from the gaseous precursor to the film too far uphill, by a mean 1.6 to 1.9 eV a molecule (47% to 57% of the mean size). Their spread doesn't show this error, and how it's shared among the steps is unknown.", "A random 75 early fragments were searched again, about three times as hard and from another seed. In rev-vdW-DF2 that found a state over 0.1 eV lower (3% of a mean formation energy) in 6 of them, by at most 0.8 eV. The larger ones among them had had about 50 to 65 starts on PET-MAD, where later ones have 112."], "first_starts_that_became_something_else_on_PET-MAD": {"Ni* + CH3C(O)CHC(CH2)O*": 5, "NiH(CH2C(O)CHC(CH2)O)*": 1}, "formation_energy_eV": {"reaction": "Ni(solid) + 5 CH4(g) + 2 H2O(g) → Ni(CH3C(O)CHC(CH2)O)* + 9 H2(g)", "rev-vdW-DF2": 1.57, "r²SCAN+rVV10": 2.17, "optB88-vdW": 1.28, "RPBE": 3.89, "range": "2.61 eV, 117% of their mean size (0.89 eV without RPBE)", "signs": "agree"}, "in_rev-vdW-DF2": {"bonded": "Ni to 4 Al and 1 Ni; C to 1 Al (×3); O to 2 Al (×2)", "bonds_to_the_slab_Å": {"Ni1–Al(s)": [2.32, 2.38, 2.38, 2.38], "Ni1–Ni(s)": [2.73], "C2–Al(s)": [2.27], "O6–Al(s)": [1.9, 2.15], "C7–Al(s)": [2.16], "C9–Al(s)": [2.22], "O14–Al(s)": [1.86, 1.95]}, "own_bonds_Å": {"Ni1–C2": 2.18, "C2–C5": 1.46, "C5–O6": 1.35, "C5–C7": 1.43, "C7–C9": 1.53, "C9–C10": 1.52, "C9–O14": 1.48}, "bader_charge_e": -4.62, "bader_charges_e": {"Ni1": -1.48, "C2": -0.46, "C5": 0.54, "O6": -1.39, "C7": -0.44, "C9": -0.1, "C10": 0.03, "O14": -1.4}, "work_function_eV": {"clean": 4.22, "with_it": 3.89}, "d_band_centre_of_the_bonded_atoms_when_clean_eV": -1.98, "largest_move_of_a_slab_atom_Å": 0.24, "wavenumbers_cm-1": "141 147 162 164 181 185 228 248 269 292 310 319 381 430 475 509 567 613 641 721 736 797 863 921 994 1004 1018 1050 1109 1149 1273 1331 1350 1407 1424 1432 2590 2904 2975 2998 3014 3022", "poses_and_their_eV_above_it_on_the_structures_mesh": [["Ni to 4 Al and 1 Ni; C to 1 Al (×3); O to 2 Al (×2)", 0.0], ["Ni to 4 Al and 1 Ni; C to 1 Al (×3); O to 2 Al (×2)", 0.12], ["Ni to 4 Al and 1 Ni; C to 1 Al (×3); O to 1 Al; O to 2 Al", 0.38], ["Ni to 4 Al and 1 Ni; C to 1 Al (×2); O to 1 Al (×2)", 0.45], ["Ni to 4 Al; C to 1 Al (×2); O to 1 Al; O to 2 Al", 0.48]], "structure_Å": "Ni1 0.00 0.00 1.26; C2 -0.35 -1.97 2.13; H3 -0.57 -1.02 2.72; H4 0.41 -2.54 2.67; C5 -1.61 -2.69 1.91; O6 -2.60 -1.91 1.43; C7 -1.72 -4.11 1.90; H8 -0.91 -4.62 2.44; C9 -2.96 -5.00 1.77; C10 -3.37 -5.62 3.10; H11 -2.55 -6.25 3.49; H12 -3.59 -4.84 3.84; H13 -4.25 -6.26 2.97; O14 -4.09 -4.18 1.28; Ni(s) -0.03 0.07 -1.47; Al(s) 0.44 -1.90 0.00; Al(s) -0.33 2.06 0.10; Al(s) 1.98 0.59 0.06; Al(s) -2.02 -0.36 0.05; Al(s) -3.62 -2.74 0.06; Al(s) -1.11 -4.26 -0.17; Al(s) -2.73 -6.47 0.12; Al(s) -5.14 -4.98 -0.04"}, "run_times": ["a search for a fragment's poses with the learned potential PET-MAD (98 atoms): 806 s on 16 vCPUs (AMD EPYC).", "relaxations with a learned potential, and not DFT (98 atoms): 29 s on one shared H100.", "rev-vdW-DF2 relaxation of a slab, 6 runs (84 to 98 atoms): 53 to 368 s each on 16 vCPUs (AMD EPYC, Intel Xeon).", "rev-vdW-DF2 single point on a slab, with a search for lower electronic states, 3 runs (84 to 98 atoms): 25 to 516 s each on 16 vCPUs (AMD EPYC, Intel Xeon).", "r²SCAN+rVV10 single point on a slab, with a search for lower electronic states, 2 runs (84 to 98 atoms): 182 to 214 s each on 16 vCPUs (AMD EPYC, Intel Xeon).", "optB88-vdW single point on a slab, with a search for lower electronic states, 2 runs (84 to 98 atoms): 37 to 143 s each on 16 vCPUs (AMD EPYC, Intel Xeon).", "RPBE single point on a slab, with a search for lower electronic states, 2 runs (84 to 98 atoms): 58 to 103 s each on 16 vCPUs (Intel Xeon).", "rev-vdW-DF2 force constants of an adsorbate by finite differences in the DFT code, 3 runs (98 atoms): 694 to 1,037 s each on 16 vCPUs (Intel Xeon)."]}